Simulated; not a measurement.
{"formula": "BaCa2Au4", "space_group": "Immm", "property": "relaxed structure and formation energy", "method": {"name": "r²SCAN", "program": "dft", "known_error": "On alloys and other crystals with few anions or none in our tests, it missed measured formation enthalpies by 0.05 eV per atom and volumes by 1.5% on average. Its competing phases and elements may have used one too. Put on one zero, their energies agreed within 0.13 meV per atom in nine of ten, but about one magnetic run in fifty ended in another state."}, "notes": ["A learned potential took the relaxation's first steps, and DFT finished it. No distortion of lower symmetry was looked for, except any that an order of spins or orbitals brings, so the crystal may be unstable against one.", "The values with spin–orbit coupling rest on a further run, with no atom moved. All the others leave it out.", "The hull is built from a list of measured and predicted phases of these elements, in the same method. Most of those were relaxed by a learned potential and then loosely by DFT, which in a few left the potential's cell as it was.", "In our tests the cohesive energies of 22 transition metals missed by 0.4 eV per atom on average, and a compound carries its elements' errors in proportion.", "The states at the Fermi level are averaged over about 0.1 eV.", "A label such as Au1 counts that element's sites, in the structure's order.", "The formation energy is relative to bcc Ba, fcc Ca and fcc Au.", "Our list of phases has no other structure of this formula, so none was compared."], "values": {"formation_energy_eV_per_atom": -0.836, "energy_above_hull_meV_per_atom": 2, "cohesive_energy_eV_per_atom": 3.68, "band_gap_eV": 0.0, "states_at_fermi_level_per_eV_per_atom": 0.38, "unenhanced_sommerfeld_coefficient_mJ_per_K2_per_mol_of_atoms": 0.9, "density_g_per_cm3": 8.96, "volume_Å3_per_atom": 26.62, "magnetic_order": "none", "formation_energy_with_spin_orbit_eV_per_atom": -0.827, "band_gap_with_spin_orbit_eV": 0.0, "states_at_fermi_level_with_spin_orbit_per_eV_per_atom": 0.39, "dimensions_of_bonding": 3, "is_polar": false, "nearest_neighbours_Å": {"Au–Au": 2.86, "Ca–Au": 3.03, "Ba–Au": 3.39}, "neighbours": {"Ba": "12 Au (8 at 3.39 and 4 at 3.77 Å)", "Ca": "7 Au (1 at 3.03, 2 at 3.08 and 4 at 3.13 Å)", "Au1": "3 Au (2 at 2.86 and 1 at 2.88 Å), 2 Ca at 3.08 Å and 4 Ba at 3.39 Å", "Au2": "2 Au at 2.86 Å, 5 Ca (1 at 3.03 and 4 at 3.13 Å) and 2 Ba at 3.77 Å"}, "shortest_distances_of_other_pairs_Å": {"Ca–Ca": 3.93}, "lowest_mixture_of_other_formulas": [{"formula": "CaAu", "space_group": "P2_1/m", "share_of_atoms": 0.571, "formation_energy_eV_per_atom": -0.853, "structure_is_by_analogy": true}, {"formula": "BaAu2", "space_group": "P6/mmm", "share_of_atoms": 0.429, "formation_energy_eV_per_atom": -0.816, "structure_is_from": "the Materials Project"}], "energy_above_that_mixture_meV_per_atom": 2}, "structure": {"cell": {"a": 4.099, "b": 4.575, "c": 19.869}, "sites": [["Ba", "2a", 0, 0, 0], ["Ca", "4j", 0.5, 0, 0.3118], ["Au", "4i", 0, 0, 0.4274], ["Au", "4j", 0.5, 0, 0.1591]], "relaxed_in": "r²SCAN", "before_relaxation": {"source": "a calculated one from the Alexandria database", "space_group": "Immm", "cell": {"a": 4.093, "b": 4.648, "c": 20.079}, "sites": [["Ba", "2a", 0, 0, 0], ["Ca", "4j", 0.5, 0, 0.3117], ["Au", "4i", 0, 0, 0.4272], ["Au", "4j", 0.5, 0, 0.1596]]}}, "notes_on_the_results": {"notes": ["The relaxed crystal is itself among the listed phases, one from Alexandria.", "No lower state came from starting with parallel spins."]}, "run_times": {"relaxation_and_ground_state": ["The learned potential PET-MAD, first guess at the structure, which DFT may not use (7 atoms): 10 s on 4 vCPUs (AMD EPYC).", "r²SCAN single point, 5 runs (7 atoms): from 10 s (48 k-points, spin-polarised) to 25 s (480 k-points) on 4 vCPUs (AMD EPYC), summing to 84 s.", "r²SCAN relaxation, 2 runs (7 atoms): 12 s (200 k-points, 6 steps) and 14 s (480 k-points, 4 steps) on 16 vCPUs (AMD EPYC).", "r²SCAN single point with band energies (7 atoms, 240 k-points, bands at 239 k-points): 16 s on 16 vCPUs (AMD EPYC).", "r²SCAN single point with density of states (7 atoms, 147 k-points, 1,176-point k-mesh for the density of states): 12 s on 16 vCPUs (AMD EPYC).", "r²SCAN+SOC single point with density of states (7 atoms, 147 k-points, 1,176-point k-mesh for the density of states): 36 s on 16 vCPUs (AMD EPYC).", "Together these used 30 vCPU-minutes."]}}